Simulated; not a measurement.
{"film": "amorphous InGaZnO₄ of low density (4.75 g/cm³)", "defect": "two H in an oxygen vacancy", "method": "Plane-wave PAW DFT in VASP 6.6.1, with the potentials In_d, Ga_d_GW, Zn, O and H, at 450 eV, in a periodic amorphous cell of about 72 metal atoms, made self-consistent at the one k-point (¼, ¼, ¼). Each run begins with a rough one in PBEsol, which in a charged cell gives a BRMIX warning, as it starts from neutral atoms. Every run is a single point at a structure that r²SCAN relaxed in our DFT code, in a cell that a learned potential had quenched. A defect's structure is a minimum from a search about one site. It needn't be the lowest there, nor its charge the stable one. The cell has one defect for about 100 O, and a uniform background cancels any charge. Its O are matched to the perfect film's by the least movement, which also names any vacant site, and a distance from the defect is from the nearest of that site and its H. r²SCAN and LAK are meta-GGAs, and HSE06 is a screened hybrid. A shift is a core electron's binding energy, as XPS sees it, less its element's mean in the perfect cell. An initial-state shift has no hole, and is that of the depth of r²SCAN's 1s level, for the metals too. A shift with the hole comes from the cost in total energy of taking an electron from one atom's O 1s, In 3d, Ga 2p or Zn 2p shell and out of the cell, while the valence electrons relax, without spin, and the atoms and the other core electrons are held. That cost less the 1s level's depth is set against its mean over eight O, or two atoms of that metal, drawn at random from the perfect cell, and the difference is added to the initial-state shift. A defect's cell is aligned with the perfect one on the levels of the half of the atoms that lie furthest from the defect. The atoms described are any hydroxyl's O, the nearest metal to any H on metal and, where electrons are trapped, the nearby metal or pair of metals whose spheres gain most s electrons in r²SCAN. Beside an H, those must also match the metals that hold the electrons in our DFT code. If that leaves no O or no metal, the most changed one is added, which is that within 4 Å whose 1s level the defect moves most, up or down. In, Ga and Zn count as bonded to O within 2.65, 2.35 and 2.5 Å, and to H within 2.45, 2.2 and 2.25, and H to O within 1.3.", "film's_making": "The film is modelled by 8 cubic, periodic and stoichiometric cells of 168 atoms, with no surface and no hydrogen of their own. A learned potential cooled each from a melt, at 10 K/ps from 1,900 to 700 K, in a swollen box that it then released, which left it less dense, with wider voids. r²SCAN relaxed the cells to zero pressure, though a cube keeps a shear stress of about 1 GPa, and aged them: it put a vacancy (neutral, and +2) or a proton at each O, or a hydride beside each metal atom, relaxed, undid that and relaxed again, and kept any form that was over 0.04 eV lower with no O–O or metal–metal bond. A wider search can still find lower ones. A sputtered or ALD film isn't made so, and its structure may differ.", "known_errors": "An initial-state shift can have the wrong sign beside a defect: in our first 450 or so defects, r²SCAN's hole added 0.4 to 1.0 eV at a hydroxyl, and took 0.3 to 1.0 eV from a metal with trapped electrons, 0.2 ± 0.1 from a hydride's metal and 0.1 ± 0.2 from an O beside a vacancy. Beside a charged defect that was alone, with no free carriers, the shifts would be roughly 0.2 eV higher for each positive charge and lower for each negative one, which can be 100% of them, and that isn't added. The few drawn atoms leave the zero of the shifts with a hole unsure by about 0.04 eV, or 8% of a shift of 0.5 eV. In five defects' cells, a cutoff of 600 eV or four k-points moved r²SCAN's shifts by at most 0.01 eV, or 2% of their mean size. Between gases, such shifts were within about 5% of those of PySCF with all electrons, though each metal had only two or three gases. No larger cell was tried, and no second code has repeated a film.", "lab_check": "Against hydroxyls' measured O 1s shifts in eight crystalline hydroxides and oxyhydroxides, r²SCAN's were 14% (0.16 eV) off on average, mostly too small, which passes our bar of 25%. LAK's and HSE06's were 12% off. In amorphous InGaZnO₄, ZnGa₂O₄ and ZnAl₂O₄, seven separations of O 1s from a metal's line, less the same in that metal's own oxide, were 92% (0.23 eV) off in r²SCAN, which misses that bar, though the sources themselves scatter by 0.1 to 0.3 eV. The shifts of metal–metal bonds in GaSe and InSe had the right sign and were 33% too small, but are too few for a test. No shift at a vacancy or a hydride was checked.", "series": "XPS shifts: pairs of H in oxygen vacancies in amorphous InGaZnO₄ of low density (4.75 g/cm³)", "cell": {"name": "cell 1, site 149", "atoms_with_no_defect": "In24 Ga24 Zn24 O96", "side_Å": 13.92, "film's_density_g/cm³": 4.75}, "charge": "+2", "hydrogen_is": "one H on metal and a hydroxyl", "metals_about_the_vacant_site_in_the_perfect_film": "In2Ga", "atoms_within_4_Å_of_the_defect_or_described_below,_by_their_numbers_in_this_cell,_xyz_in_Å": "the vacant site: -0.54 -0.17 -0.15; H 167: 0.00 0.00 0.00; H 168: 1.42 -1.40 2.70; O 86: 1.01 -1.79 1.91; Ga 39: 0.15 0.56 -1.51; In 23: -0.97 -1.08 1.57; O 87: 1.95 -2.00 4.60; In 6: -2.70 -0.41 -0.98; Zn 61: 1.65 -3.63 1.85; O 74: -2.58 0.28 1.06; Zn 64: -0.03 -2.03 4.60; O 84: -1.53 1.12 -2.06; O 133: -1.84 -2.36 0.16; O 130: 0.24 0.04 4.57; O 81: 1.05 -0.52 -2.65; O 147: 1.19 2.08 -1.88; O 85: -1.54 -1.89 3.37; Ga 27: 3.04 -3.49 4.52; In 18: 2.02 -0.07 5.65; O 92: 2.50 -4.64 3.19; O 113: -2.58 -1.84 -2.44; In 17: -1.24 -3.26 -1.82; O 125: 1.06 -4.49 0.32", "atoms": [{"line": "O 1s of atom 86", "is": "a hydroxyl's O", "neighbours_(and_how_many_O_each_metal_has)": "Zn at 1.95 Å (3 O), In at 2.13 Å (4 O); H at 0.974 Å", "from_the_defect_Å": 0.97, "in_the_perfect_film": "Zn at 1.86 Å (3 O), Zn at 1.93 Å (4 O), In at 2.00 Å (4 O)", "moved_from_there_Å": 0.98, "initial-state_shift_in_r²SCAN_eV": 1.04, "of_which_the_change_from_the_perfect_film_eV": 1.31, "shift_with_the_hole_eV": {"r²SCAN": 1.71, "LAK": 1.8, "HSE06": 1.75}}, {"line": "Ga 2p of atom 39", "is": "the nearest metal to an H on metal", "neighbours": "O at 1.81, 1.85 and 1.87 Å; H at 1.62 Å; nearest metal Zn at 2.71 Å", "from_the_defect_Å": 1.62, "in_the_perfect_film": "O at 1.81, 1.81, 1.87 and 1.88 Å; nearest metal Zn at 2.71 Å", "moved_from_there_Å": 0.15, "initial-state_shift_in_r²SCAN_eV": 0.31, "of_which_the_change_from_the_perfect_film_eV": 0.47, "shift_with_the_hole_eV": {"r²SCAN": 0.09, "LAK": 0.09, "HSE06": 0.1}}], "other_atoms_within_4_Å": {"columns": "the atom (and its neighbours), its distance from the defect in Å, its initial-state shift in r²SCAN, and the change in that from the perfect film, in eV", "rows": ["In 23 (4 O and 1 H, was 4 O) 1.98 0.81 0.72", "O 87 (InGaZn) 2.06 -0.02 0.58", "In 6 (5 O, was 6 O) 2.33 0.52 0.64", "Zn 61 (3 O) 2.40 0.67 0.43", "O 74 (In2Zn) 2.41 0.51 0.97", "Zn 64 (4 O) 2.47 0.07 0.59", "O 84 (In2Ga, was In3Ga) 2.51 -0.03 0.44", "O 133 (In4) 2.57 0.51 0.32", "O 130 (InGaZn) 2.63 -0.07 0.21", "O 81 (InGaZn) 2.90 -0.44 0.11", "O 147 (InGaZn2) 3.04 0.34 0.22", "O 85 (InGaZn) 3.07 0.24 0.33", "Ga 27 (4 O) 3.21 -0.16 0.13", "In 18 (5 O) 3.28 0.07 0.27", "O 92 (GaZn2) 3.45 0.15 0.14", "O 113 (In2Zn) 3.49 -0.17 0.20", "In 17 (5 O) 3.58 0.05 0.02", "O 125 (InZn2) 3.92 -0.12 -0.04"]}, "initial-state_shifts_in_r²SCAN_of_the_cell's_94_O_other_than_a_hydroxyl's": {"mean_change_from_the_perfect_film_of_the_11_within_4_Å_eV": 0.32, "greatest_eV": {"here": 1.31, "at_the_same_sites_in_the_perfect_film": 1.22}, "number_over_+0.8_eV": {"here": 2, "at_the_same_sites_in_the_perfect_film": 2}}, "rough_addition_to_the_shifts_beside_the_defect_if_it_were_alone,_with_no_background_or_free_carriers,_as_a_point_charge_in_the_film's_calculated_static_permittivity_eV": 0.6, "mean_seconds_for_one_hole_on_16_vCPUs,_with_the_last_two_starting_from_r²SCAN's_orbitals": {"the start in PBEsol": 283, "r²SCAN": 488, "LAK": 516, "HSE06": 3028}, "run_times": ["r²SCAN ground state, with core levels and field gradients, in VASP, 2 runs (168 to 169 atoms): 496 to 685 s each on 16 vCPUs (AMD EPYC, Intel Xeon).", "single points with a core hole in r²SCAN, then LAK, then HSE06, in VASP, 2 runs (169 atoms): 4,052 to 4,583 s each on 16 vCPUs (AMD EPYC).", "LAK ground state, with core levels and field gradients, in VASP (169 atoms): 855 s on 16 vCPUs (AMD EPYC).", "HSE06 ground state, with core levels and field gradients, in VASP (169 atoms): 2,885 s on 16 vCPUs (AMD EPYC)."]}